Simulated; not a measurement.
{"formula": "LaTa7O19", "space_group": "P-6c2", "property": "vacancy", "of": {"defect": "Ta vacancy", "site": ["Ta", "12l", 0.0265, 0.3351, 0.1563], "charge": 0}, "method": {"name": "r²SCAN supercell, relaxed in a fixed cell", "program": "dft", "known_error": "In 25 pure metals the vacancy's energy was 0.3 eV from the measured one on average and up to 1.1 eV off, and five vacancies other than O's in compounds with a gap were 0.2 to 1.1 eV too low; no alloy or metallic compound was checked, and of magnetic compounds only two oxides, whose O vacancies were 0.3 and 0.9 eV too high."}, "notes": ["It is in a supercell of 162 atoms that repeats every 10.8 Å.", "In the compound the chemical potential of Ta is at most its element's, and wherever it is lower, the vacancy costs less by as much.", "Only the neutral defect was calculated, though in a crystal with a gap a charged one may cost less.", "An element's sites are numbered in the order in which the structure lists them.", "The values leave out spin–orbit coupling.", "The remaining notes are on the crystal's structure and ground state.", "In a wide-gap oxide of Ti, V, Nb, Ta, Mo or W, the gap in r²SCAN is typically 0 to 15% below the measured edge of absorption, by our tests.", "With spin–orbit coupling a gap in r²SCAN is usually too narrow, so it needn't be nearer the real one than the gap without."], "caution": "The crystal's structure or ground state is in some doubt; see the notes after the results.", "values": {"formation_energy_with_its_atom_put_in_its_element_eV": 14.62, "the_same_with_no_atom_moved_eV": 20.58, "element_as": "bcc Ta (space group Im-3m)", "change_of_net_moment_muB": 1.0}, "structure": {"cell": {"a": 6.243, "c": 20.029}, "sites": [["La", "2a", 0, 0, 0], ["Ta", "2c", "1/3", "2/3", 0], ["Ta", "12l", 0.0265, 0.3351, 0.1563], ["O", "4g", 0, 0, 0.1327], ["O", "4h", "1/3", "2/3", 0.1681], ["O", "6k", 0.0425, 0.2905, 0.25], ["O", "12l", 0.0977, 0.3888, 0.0575], ["O", "12l", 0.4206, 0.0877, 0.6538]], "relaxed_in": "r²SCAN", "starting_structure": "a calculated one from the Materials Project"}, "ground_state": {"method": "r²SCAN", "program": "dft", "energy_above_hull_meV_per_atom": 0, "magnetic_order": "none"}, "notes_on_the_results": {"notes": ["Of the sites that DFT relaxed, the cheapest is Ta2.", "Relaxing moves the nearest atoms: 6 O by between 0.14 Å inwards and 1.32 Å outwards. That counts only the distance from the site, and the whole move is up to 3.08 Å. The distances that shorten by 0.4 Å or more, to under 3.6 Å, are 2 O–Ta from 2.47 to 1.97 Å, 1 O–Ta from 3.78 to 1.98 Å, 1 O–Ta from 2.47 to 2.07 Å, 1 La–O from 3.90 to 2.57 Å, 1 O–O from 2.90 to 1.33 Å, 1 O–O from 2.44 to 1.35 Å and 27 more, which may include new bonds. Further out, 2 O move by 1.9 Å.", "The crystal's gap in r²SCAN is 3.68 eV, and the vacancy leaves 1.0 electrons in it, about 0.4 eV above the valence band, and 1.0 empty states in it, about 2.1 eV above the valence band.", "A learned potential (PET-OMat) gave DFT its first guess. It also pushed the atoms around this vacancy to look for other minima, and found 19 low ones, of which DFT took the ten lowest. None of those led DFT to a clearly lower form. Six further starting structures for DFT, on one of the sites, had a new bond or two between the vacancy's anions. One of those gave the lowest form, though those anions moved apart again. Such a starting structure might lower another site too. Also relaxed: Ta2 from a pushed guess, 0.21 eV higher (its largest move is O's 2.14 Å, its shortest new contact is O–O at 1.30 Å and its highest filled level lies about 0.3 eV above the valence band); Ta2 from another pushed guess, 0.29 eV higher (its largest move is O's 2.09 Å and its shortest new contact is O–O at 1.31 Å); Ta2 from another pushed guess, 0.55 eV higher (its largest move is O's 1.65 Å and its shortest new contact is O–O at 1.32 Å); Ta2 from another pushed guess, 0.65 eV higher; Ta2 from another pushed guess, 0.92 eV higher; Ta2 from another pushed guess, 1.10 eV higher; Ta2 from a starting structure with bonded anions, 1.61 eV higher; Ta2 from the undistorted crystal, 1.75 eV higher; Ta2 from another pushed guess, 1.91 eV higher; Ta2 from another pushed guess, 2.03 eV higher; Ta2 from a starting structure with bonded anions, 2.78 eV higher; Ta2 from a starting structure with bonded anions, 2.90 eV higher. A further site was relaxed only with that potential, which can't rule out Ta1.", "The remaining notes are on the crystal's structure and ground state.", "The ground state's band edges weren't searched for again with spin–orbit coupling, so its gap with that may be too wide."]}, "run_times": {"this_property": ["Choice of a supercell: 2 s on 16 vCPUs (Intel Xeon).", "The learned potential PET-OMat, relaxations of a supercell with a vacancy (161 atoms, 2 defect positions): 9.2 min on 16 vCPUs (AMD EPYC).", "r²SCAN relaxation in a fixed cell, 35 runs (4 k-points): from 2.5 min (161 atoms, 14 steps) to 7.7 min (161 atoms, 37 steps) on 16 vCPUs (AMD EPYC), summing to 2.6 h.", "r²SCAN single point, 39 runs: from 25 s (54 atoms, 54 k-points) to 6.6 min (161 atoms, 18 k-points, spin-polarised) on 16 vCPUs (AMD EPYC), summing to 78 min.", "r²SCAN single point (54 atoms, 12 k-points): 18 s on 4 vCPUs (AMD EPYC).", "Together these used 65 vCPU-hours.", "Its runs, timed or not, include those on the perfect crystal, but not any shared ones behind its element's energy."]}}